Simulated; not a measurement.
{"formula": "La2MnAgAs2O2", "space_group": "P-4m2", "property": "surface energy and work function", "of": {"face": "(1 0 0)", "terminations": ["LaAgAsO, with LaMnAsO at 2.07 Å beneath it as cut", "LaMnAsO, with LaAgAsO at 2.07 Å beneath it as cut"]}, "method": {"name": "r²SCAN on a slab", "program": "dft", "known_error": "In our r²SCAN tests on four faces of Fe and Ni, work functions were 0.25 to 1.0 eV too low, and Fe's mean surface energy matched measurement; other magnets' are untested."}, "notes": ["The slab was started in the crystal's magnetic order, and no other was tried at the face.", "The surface stress is rough: in our test on one face of a metal, it went from 0.8 to 1.9 N/m with the mesh and the thickness.", "The moments are sizes, for each element's outermost atoms, however deep those lie. Each is within a sphere whose radius is about 0.4 of its atom's shortest bond, so a change in that bond at the face changes the value by that alone.", "The slab's two sides differ, so its energy and stress are their means, and any pair of numbers is in the order of the terminations.", "The slab is bare and stoichiometric. A learned potential (PET-OMat) chose its cut and starting positions, from which r²SCAN relaxed it, with its middle held. A reconstruction may have been missed, and no other thickness was tried.", "The remaining notes are on the crystal's structure and ground state.", "r²SCAN can give a metal moments that are too large, or that the real one lacks, and can choose the wrong order."], "structure": {"cell": {"a": 4.142, "c": 9.135}, "sites": [["La", "2g", 0, 0.5, 0.3696], ["Mn", "1a", 0, 0, 0], ["Ag", "1b", 0.5, 0.5, 0], ["As", "2g", 0, 0.5, 0.8268], ["O", "1c", 0.5, 0.5, 0.5], ["O", "1d", 0, 0, 0.5]], "relaxed_in": "r²SCAN", "starting_structure": "a calculated one from the Open Quantum Materials Database", "slab": {"atoms": 24, "thickness_A": 12.4, "surface_cell": {"a": 4.14, "b": 9.13, "gamma": 90.0}}}, "values": {"mean_surface_energy_J_per_m2": 1.0, "work_function_eV": [3.45, 3.57], "mean_tensile_surface_stress_averaged_over_directions_N_per_m": 0.2, "outer_atoms_move_out_from_slab_middle_A": [{"La": -0.18, "Ag": -0.08, "As": -0.16, "O": -0.08}, {"La": -0.2, "Mn": -0.13, "As": 0.25, "O": -0.1}], "moment_within_spheres_of_topmost_atoms_μB": [{"Mn": 3.8}, {"Mn": 3.92}], "their_moment_within_spheres_in_the_crystal_μB": [{"Mn": 4.02}, {"Mn": 4.02}]}, "ground_state": {"method": "r²SCAN", "program": "dft", "energy_above_hull_meV_per_atom": 36, "magnetic_order": "ferromagnetic"}, "notes_on_the_results": {"notes": ["The cut breaks 10.6 La–As (3.43 Å), 5.3 La–O (2.39 Å), 5.3 Mn–Ag (2.93 Å), 2.6 Ag–As (2.61 Å) and 2.6 Mn–As (2.61 Å) bonds per nm², for the two new faces together."]}, "run_times": {"this_property": ["The learned potential PET-OMat, first guess at the structure, which DFT may not use (8 atoms): 9 s on 4 vCPUs (AMD EPYC).", "The learned potential PET-OMat, screening and relaxations of candidate slabs, 3 runs (at most 96 atoms): from 30 s (1 face) to 2.8 min (12 faces) on 16 vCPUs (AMD EPYC), summing to 4.6 min.", "r²SCAN relaxation in a fixed cell, 3 runs (spin-polarised, cell with vacuum): from 72 s (16 atoms, 81 k-points, 5 steps) to 98 s (24 atoms, 36 k-points, 7 steps) on 16 vCPUs (AMD EPYC), summing to 4.4 min.", "r²SCAN single point, 6 runs (spin-polarised): from 21 s (8 atoms, 1,568 k-points) to 3.0 min (16 atoms, 196 k-points, cell with vacuum) on 16 vCPUs (AMD EPYC), summing to 8.8 min.", "Together these used 4.7 vCPU-hours.", "These runs were for 3 cuts of its faces together."]}}